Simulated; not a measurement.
{"formula": "Ti12Nb6Ir", "space_group": "R-3", "property": "relaxed structure and formation energy", "method": {"name": "r²SCAN", "program": "dft", "known_error": "On alloys and other crystals with few anions or none in our tests, it missed measured formation enthalpies by 0.05 eV per atom and volumes by 1.5% on average. Its competing phases and elements may have used any of our builds. Put on one zero, their energies agreed within 0.13 meV per atom in nine of ten, but about one magnetic run in fifty ended in another state."}, "notes": ["A learned potential took the relaxation's first steps, and DFT finished it. No distortion of lower symmetry was looked for, except any that an order of spins or orbitals brings, so the crystal may be unstable against one.", "The values with spin–orbit coupling rest on a further run, with no atom moved. All the others leave it out.", "The hull is built from a list of measured and predicted phases of these elements, in the same method. Most of those were relaxed by a learned potential and then loosely by DFT, which in a few left the potential's cell as it was.", "In our tests the cohesive energies of 22 transition metals missed by 0.4 eV per atom on average, and a compound carries its elements' errors in proportion.", "The states at the Fermi level are averaged over about 0.1 eV.", "A label such as Ti1 counts that element's sites, in the structure's order.", "The formation energy is relative to ω-Ti (lower in r²SCAN than its usual form), bcc Nb and fcc Ir.", "Our list of phases has no other structure of this formula, so none was compared."], "values": {"formation_energy_eV_per_atom": -0.022, "energy_above_hull_meV_per_atom": 107, "cohesive_energy_eV_per_atom": 5.39, "band_gap_eV": 0.0, "states_at_fermi_level_per_eV_per_atom": 0.78, "unenhanced_sommerfeld_coefficient_mJ_per_K2_per_mol_of_atoms": 1.83, "density_g_per_cm3": 6.58, "volume_Å3_per_atom": 17.58, "magnetic_order": "none", "formation_energy_with_spin_orbit_eV_per_atom": -0.023, "band_gap_with_spin_orbit_eV": 0.0, "states_at_fermi_level_with_spin_orbit_per_eV_per_atom": 0.78, "dimensions_of_bonding": 3, "is_polar": false, "nearest_neighbours_Å": {"Ti–Nb": 2.73, "Ti–Ti": 2.74, "Nb–Ir": 2.75}, "neighbours": {"Ti1": "5 Nb at 2.73 to 3.13 Å, 6 Ti at 2.79 to 3.40 Å and 1 Ir at 2.89 Å", "Ti2": "8 Ti at 2.74 to 3.40 Å and 4 Nb at 2.77 to 2.94 Å", "Nb": "9 Ti at 2.73 to 3.13 Å, 1 Ir at 2.75 Å and 2 Nb at 2.84 Å [distorted icosahedron]", "Ir": "6 Nb at 2.75 Å and 6 Ti at 2.89 Å [icosahedron]"}, "lowest_mixture_of_other_formulas": [{"formula": "Ti", "share_of_atoms": 0.474}, {"formula": "Nb", "share_of_atoms": 0.316}, {"formula": "Ti3Ir", "space_group": "Pm-3n", "share_of_atoms": 0.21, "formation_energy_eV_per_atom": -0.614, "structure_is_from": "the Materials Project"}], "energy_above_that_mixture_meV_per_atom": 107}, "structure": {"cell": {"a": 9.754, "c": 12.163}, "sites": [["Ti", "18f", 0.0317, 0.1816, 0.8042], ["Ti", "18f", 0.0591, 0.8505, 0.4159], ["Nb", "18f", 0.0277, 0.4289, 0.702], ["Ir", "3a", 0, 0, 0]], "relaxed_in": "r²SCAN", "before_relaxation": {"source": "a calculated one from the Alexandria database", "space_group": "R-3", "cell": {"a": 9.774, "c": 12.21}, "sites": [["Ti", "18f", 0.0326, 0.1816, 0.8045], ["Ti", "18f", 0.0597, 0.8502, 0.4159], ["Nb", "18f", 0.0269, 0.4288, 0.7027], ["Ir", "3a", 0, 0, 0]]}}, "notes_on_the_results": {"notes": ["No lower state came from starting with parallel or opposed spins."]}, "run_times": {"relaxation_and_ground_state": ["The learned potential PET-MAD, first guess at the structure, which DFT may not use (19 atoms): 11 s on 4 vCPUs (Intel Xeon).", "r²SCAN single point (19 atoms, 32 k-points, spin-polarised): 51 s on 4 vCPUs (Intel Xeon).", "r²SCAN single point, 10 runs: from 7 s (19 atoms, 128 k-points, light settings) to 2.0 min (19 atoms, 128 k-points, spin-polarised, light settings) on 16 vCPUs (Intel Xeon), summing to 7.0 min.", "r²SCAN relaxation (19 atoms, 112 k-points, 7 steps): 31 s on 16 vCPUs (Intel Xeon).", "r²SCAN single point with band energies (19 atoms, 128 k-points, bands at 136 k-points): 48 s on 16 vCPUs (Intel Xeon).", "r²SCAN single point with density of states (19 atoms, 54 k-points, 432-point k-mesh for the density of states): 22 s on 16 vCPUs (Intel Xeon).", "r²SCAN+SOC single point with density of states (19 atoms, 54 k-points, 432-point k-mesh for the density of states): 64 s on 16 vCPUs (Intel Xeon).", "Together these used 2.7 vCPU-hours."]}}